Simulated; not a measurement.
{"formula": "Y2AgIn", "space_group": "P4/mmm", "property": "relaxed structure and formation energy", "method": {"name": "r²SCAN", "program": "dft", "known_error": "On alloys and other crystals with few anions or none in our tests, it missed measured formation enthalpies by 0.05 eV per atom and volumes by 1.5% on average. Its competing phases and elements may have used any of our builds. Put on one zero, their energies agreed within 0.13 meV per atom in nine of ten, but about one magnetic run in fifty ended in another state."}, "notes": ["A learned potential took the relaxation's first steps, and DFT finished it. No distortion of lower symmetry was looked for, except any that an order of spins or orbitals brings, so the crystal may be unstable against one.", "The hull is built from a list of measured and predicted phases of these elements, in the same method. Most of those were relaxed by a learned potential and then loosely by DFT, which in a few left the potential's cell as it was.", "In our tests the cohesive energies of 22 transition metals missed by 0.4 eV per atom on average, and a compound carries its elements' errors in proportion.", "The states at the Fermi level are averaged over about 0.1 eV.", "The formation energy is relative to hcp Y (ferromagnetic in r²SCAN, unlike the real metal; the moments lower that metal by about 40 meV per Y atom), fcc Ag and tetragonal In."], "values": {"formation_energy_eV_per_atom": -0.47, "energy_above_hull_meV_per_atom": 25, "cohesive_energy_eV_per_atom": 3.85, "band_gap_eV": 0.0, "states_at_fermi_level_per_eV_per_atom": 0.74, "unenhanced_sommerfeld_coefficient_mJ_per_K2_per_mol_of_atoms": 1.75, "density_g_per_cm3": 6.54, "volume_Å3_per_atom": 25.43, "magnetic_order": "none", "dimensions_of_bonding": 3, "is_polar": false, "nearest_neighbours_Å": {"Y–Ag": 3.21, "Y–In": 3.21}, "neighbours": {"Y": "4 Ag at 3.21 Å, 4 In at 3.21 Å and 6 Y (4 at 3.70 and 2 at 3.72 Å)", "Ag": "8 Y at 3.21 Å, 4 In at 3.70 Å and 2 Ag at 3.72 Å", "In": "8 Y at 3.21 Å, 4 Ag at 3.70 Å and 2 In at 3.72 Å"}, "lowest_mixture_of_other_formulas": [{"formula": "Y3In2", "space_group": "I4/mcm", "share_of_atoms": 0.625, "formation_energy_eV_per_atom": -0.592, "structure_is_by_analogy": true}, {"formula": "YAg2", "space_group": "I4/mmm", "share_of_atoms": 0.375, "formation_energy_eV_per_atom": -0.315, "structure_is_from": "the Materials Project"}], "energy_above_that_mixture_meV_per_atom": 18}, "structure": {"cell": {"a": 5.229, "c": 3.721}, "sites": [["Y", "2e", 0, 0.5, 0.5], ["Ag", "1a", 0, 0, 0], ["In", "1c", 0.5, 0.5, 0]], "relaxed_in": "r²SCAN", "before_relaxation": {"source": "a calculated one from the Open Quantum Materials Database", "space_group": "P4/mmm", "cell": {"a": 5.244, "c": 3.716}, "sites": [["Y", "2e", 0, 0.5, 0.5], ["Ag", "1a", 0, 0, 0], ["In", "1c", 0.5, 0.5, 0]]}}, "notes_on_the_results": {"notes": ["The crystal lies 25 meV per atom above another structure of this formula, one built by analogy with a form of Dy₂AgIn, in space group Fm-3m. That structure has a formation energy of −0.495 eV per atom and 25.5 Å³ per atom, and is listed with 4 atoms in its primitive cell. On its own mesh of k-points, that structure's gap is zero in r²SCAN.", "No lower state came from starting with parallel or opposed spins. The first, coarse run had moments, which died in the relaxation."]}, "run_times": {"relaxation_and_ground_state": ["The learned potential PET-MAD, first guess at the structure, which DFT may not use (4 atoms): 11 s on 4 vCPUs (Intel Xeon).", "r²SCAN single point, 12 runs: from 8 s (4 atoms, 300 k-points, light settings) to 28 s (8 atoms, 192 k-points, spin-polarised, light settings) on 4 vCPUs (Intel Xeon), summing to 3.0 min.", "r²SCAN relaxation, 2 runs (4 atoms, 350 k-points, spin-polarised, 5 steps): 29 to 51 s each on 4 vCPUs (Intel Xeon).", "r²SCAN relaxation (4 atoms, 1,944 k-points, 4 steps): 16 s on 16 vCPUs (Intel Xeon).", "r²SCAN single point with band energies (4 atoms, 432 k-points, bands at 213 k-points): 18 s on 4 vCPUs (Intel Xeon).", "Together these used 24 vCPU-minutes."]}}